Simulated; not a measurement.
{"material": "rutile TiO₂ with 1 Ba for Ti and 2 interstitial H in 16 formula units, in the lowest arrangement found, stress-free", "wanted": "its energy against competing phases", "series": ["rutile TiO₂ with 1 Ba for Ti in 16 formula units, made neutral, in the lowest arrangement found, stress-free: what makes it neutral changes", "rutile TiO₂ with 1 M for Ti and 2 interstitial H in 16 formula units, in the lowest arrangement found, stress-free: M changes", "rutile TiO₂ with n times 1 Ba for Ti and 2 interstitial H, in the lowest arrangement found, stress-free: the share changes"], "method": "Plane-wave PAW DFT in VASP 6.6.1 (a patched build, r10 and r13), at 0 K and without spin, in a neutral periodic cell, Ti₁₅BaH₂O₃₂. It has a cutoff of 600 eV, mostly the GW potentials, a correction for Pulay stress, and 8 k-points, moved a quarter of a step off Γ. The learned potential PET-MAD relaxed all 294 distinct arrangements of the added and missing atoms. It then searched for distortions from 222 shaken starts, and PBEsol relaxed its lowest 6 minima and went on from the lowest. The arrangements had two searches, of which the second and longer favoured symmetric ones, and replaced the first only if PBEsol put it 3 meV per formula unit lower. Each functional relaxed the atoms and the lattice itself, and went on downhill wherever a vibration at Γ was unstable, alone or with a strain, whose stiffness was taken from the learned potential. So only distortions with this cell's period were tried. PBEsol had put another form of the rutile cell, with 1.1% less volume, within 2 meV per formula unit of its own, so r²SCAN+rVV10 and the LDA then relaxed it too. Since the functionals then had different forms of the rutile cell, PBEsol relaxed another functional's form too. That gave no minimum of this phase over 0.5 meV per formula unit below the one that each functional already had, which may be such a form itself. Each functional's values are for the lowest minimum of this phase that it reached, to within 0.5 meV per formula unit, and any force constants that it takes from PBEsol are for PBEsol's own relaxation of that form or of its start. Each other phase has its own search and relaxations, in a cell and on a k-mesh of its own. HSE06's energies are for the r²SCAN+rVV10 structures, as PBEsol's on a fine k-mesh plus the hybrid's change from it on a coarse one. For the rutile cell it has the lower of two: on the form that r²SCAN+rVV10 kept, and on that functional's relaxation of the one that PBEsol had chosen.", "definitions": "A formula unit is that of the undoped host, TiO₂, with its share of any added or missing atoms. Energies have no zero-point or thermal part, and no surfaces. A cell's framework is the bonds of the cations on Ti's sites, up to 1.3 times each one's mean length. The cell counts as its phase while it keeps most of the ideal framework's bonds, gains few others, and keeps roughly its shape, so it may be tilted, distorted, or rebuilt around a dopant. Coordinations are Hoppe's effective ones.", "known_errors": ["Against measurements, where the first method is judged by marks that were set beforehand.", "The enthalpy from undoped rutile to anatase, brookite and α-PbO₂-type TiO₂, in r²SCAN+rVV10, PBEsol, the LDA and HSE06: 3 changes are off by 169%, 287%, 240% and 305% of their mean size (mark 50%); the sign is right in 0, 0, 0 and 0 of 3 (mark 100%). That misses.", "Every method here puts undoped anatase, brookite and α-PbO₂-type TiO₂ below rutile, though all three are measured to lie above it.", "In four cases, finer k-meshes moved these energies by up to 1.5 meV per formula unit (6% of that difference), and HSE06's by up to 4 meV (1% of that one).", "A doped cell is one arrangement, and not an average over them. So the arrangement, and the cell's shape, can decide the sign of a change, and of a trend with the share.", "The learned potential slightly favours polar forms. Of the first 135 cells that were searched again from another seed, two ended lower, by 1 and 4 meV per formula unit. "], "doubts": ["Some of these results are doubtful; see the notes after them."], "the anatase phase's energy over the rutile one's, in meV per formula unit": {"r²SCAN+rVV10": -62.8, "PBEsol": -105.5, "LDA": -80.7, "HSE06": -142.5, "methods_agree_on_the_sign": "yes"}, "changes": {"from": "rutile TiO₂, stress-free", "the anatase phase's energy over the rutile one's, in meV per formula unit": {"r²SCAN+rVV10": -58.5, "PBEsol": -42.7, "LDA": -46.1, "HSE06": -51.2, "methods_agree_on_the_sign": "yes"}}, "each_phase_in_r²SCAN+rVV10": {"rutile": {"space_group": "P1", "a_b_c_A": [4.745, 4.596, 3.03], "volume_per_formula_unit_A3": 33.01, "mean_bond_A_and_coordination": {"Ti": [1.943, 5.4], "Ba": [2.447, 6.2], "H": [0.981, 1.0]}, "framework's_bonds": {"ideal": 96, "lost": 0, "new": 2}, "largest_shift_from_an_ideal_site_A": 0.66, "HSE06_gap_eV": 3.59}, "anatase": {"space_group": "C2", "a_b_c_A": [3.76, 3.76, 10.205], "volume_per_formula_unit_A3": 36.06, "mean_bond_A_and_coordination": {"Ti": [1.94, 5.7], "Ba": [2.518, 6.0], "H": [0.971, 1.0]}, "framework's_bonds": {"ideal": 96, "lost": 2, "new": 0}, "largest_shift_from_an_ideal_site_A": 0.99, "HSE06_gap_eV": 3.64}}, "notes_on_the_results": {"doubts": ["The rutile cell ends in another form in PBEsol than in r²SCAN+rVV10 and the LDA, so their values are for different structures, in which some distances differ by about 1.3 Å or more, even at one volume.", "The rutile cell is partly rebuilt, since in r²SCAN+rVV10 and the LDA its framework has 2 bonds that the ideal phase lacks.", "The rutile cell is partly rebuilt, since in PBEsol its framework has 1 bond that the ideal phase lacks.", "HSE06's energy for the rutile cell isn't for the form that r²SCAN+rVV10 kept, but for another of that functional's relaxed forms, which HSE06 puts 6 meV per formula unit lower."]}, "run_times": ["a search with the learned potential PET-MAD, 2 runs (50 atoms): 580 to 658 s each on 16 vCPUs (AMD EPYC).", "a search with the learned potential PET-MAD, 2 runs (50 atoms): 749 to 754 s each on 32 vCPUs (AMD EPYC, Intel Xeon).", "PBEsol relaxation in VASP, 14 runs (50 atoms): 429 to 1,291 s each on 32 vCPUs (AMD EPYC, Intel Xeon).", "PBEsol forces on displaced atoms in VASP, 57 runs (50 atoms): 1,054 to 3,606 s each on 32 vCPUs (AMD EPYC, Intel Xeon).", "r²SCAN+rVV10 relaxation in VASP, 8 runs (50 atoms): 849 to 2,230 s each on 32 vCPUs (AMD EPYC, Intel Xeon).", "PBEsol permittivity and Born charges by perturbation theory in VASP, 4 runs (50 atoms): 1,917 to 4,782 s each on 32 vCPUs (AMD EPYC, Intel Xeon).", "r²SCAN+rVV10 forces on displaced atoms in VASP, 30 runs (50 atoms): 765 to 2,422 s each on 32 vCPUs (AMD EPYC, Intel Xeon).", "LDA relaxation in VASP, 5 runs (50 atoms): 373 to 1,226 s each on 32 vCPUs (AMD EPYC, Intel Xeon).", "LDA forces on displaced atoms in VASP, 19 runs (50 atoms): 323 to 2,576 s each on 32 vCPUs (AMD EPYC, Intel Xeon).", "r²SCAN+rVV10 relaxation under constant forces in VASP, 4 runs (50 atoms): 1,780 to 2,741 s each on 32 vCPUs (AMD EPYC, Intel Xeon).", "r²SCAN+rVV10 levels on a fine mesh in VASP (50 atoms): 1,075 s on 32 vCPUs (Intel Xeon).", "PBEsol relaxation under constant forces in VASP, 2 runs (50 atoms): 918 to 997 s each on 32 vCPUs (AMD EPYC).", "PBEsol levels on a fine mesh in VASP, 4 runs (50 atoms): 955 to 1,060 s each on 32 vCPUs (AMD EPYC).", "LDA permittivity and Born charges by perturbation theory in VASP (50 atoms): 6,955 s on 32 vCPUs (Intel Xeon).", "LDA relaxation under constant forces in VASP, 3 runs (50 atoms): 629 to 1,239 s each on 32 vCPUs (AMD EPYC, Intel Xeon).", "LDA levels on a fine mesh in VASP (50 atoms): 594 s on 32 vCPUs (Intel Xeon).", "HSE06 single point in VASP, 3 runs (50 atoms): 1,707 to 2,580 s each on 32 vCPUs (AMD EPYC, Intel Xeon).", "dielectric-dependent hybrid single point in VASP (50 atoms): 1,415 s on 32 vCPUs (Intel Xeon)."]}